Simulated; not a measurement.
{"material": "amorphous SiO₂/largely crystalline HfO₂ with an oxide layer of 50% Ce and 50% W", "family": "dipole layers between amorphous silica and largely crystalline hafnia", "design": {"dopant": "Ce", "codopant": "W", "share": 50}, "added_cations_1e14_per_cm2": {"Ce": 3.63, "W": 3.63}, "method": "Learned potentials made this structure. NEP89 quenched the two films, and PET-MAD relaxed them, and then, with every mass set to 25 u, melted the middle of the stack at 5000 K, held it at 3200 K for 4.5 ps, cooled it to 1400 K in 9 ps and then to 100 K, and relaxed it. r²SCAN at 500 eV (PAW, Γ point, dipole correction) then relaxed it for up to 12 steps, towards 0.12 eV/Å. Atoms tagged 0 stayed where the potentials put them, and those tagged 2 moved as one body. The undoped stacks' and crystalline oxides' values were calculated beforehand in the DFT code, with the same PAW files. A threshold shift is the vacuum step of a blank, which is the same stack with a layer of HfO₂, less this stack's.", "check_against_measurements": "This method missed its check: for six elements, differences between mean shifts were 0.32 V off, where 0.25 was allowed and predicting no change gives 0.44. That supports a large change's direction, and not its size. The other quantities are unchecked. No measured shift was compared for Ce. No measured shift was compared for W.", "limits": "There is no silicon channel, gate metal or fixed charge, and the layer was put at the interface by hand. The potentials have no explicit long-range electrostatics. PET-MAD's energies favour large dipoles more than r²SCAN's do, so it probably exaggerates differences between layers. The slab's free faces can set its gap. The melt's height is fixed by an assumed volume for each oxide, which the added thickness mostly repeats.", "note": "This is one small glass. Its step scatters from glass to glass by 0.6 to 1.2 V, depending on the layer, so only the mean of many is a prediction. A state's shares are as the DFT code divides it among the atoms, and another division would give other shares.", "zero_of_the_shifts": "The blank only adds HfO₂ to HfO₂, which should shift nothing, yet its vacuum step lies 0.26 ± 0.05 V from that of the stack with no layer, for an unknown cause. So the zero of these shifts is unsure by about that much, and those from the blank were mostly more negative than the measured ones.", "threshold_shift_of_all_cells_V": {"mean": -0.465, "standard_error": 0.059, "cells": 124, "mean_from_the_stack_with_no_layer": -0.196}, "r2SCAN": {"vacuum_step_hafnia_less_silica_eV": -0.859, "slab_gap_eV": 0.988, "highest_filled_state_shares": {"Si": 0.0, "O": 0.96, "Hf": 0.04, "W": 0.0, "Ce": 0.0}, "lowest_empty_state_shares": {"Si": 0.0, "O": 0.04, "Hf": 0.0, "W": 0.0, "Ce": 0.96}, "threshold_shift_V": -0.994, "largest_force_left_eV_per_angstrom": 0.115, "dopants": {"Ce": {"effective_coordination_number": 4.75, "oxygen_bond_angstrom": 2.228, "share_of_its_oxygens_on_Si": 0.4, "share_of_its_oxygens_on_Hf": 0.45}, "W": {"effective_coordination_number": 4.88, "oxygen_bond_angstrom": 1.849, "share_of_its_oxygens_on_Si": 0.14, "share_of_its_oxygens_on_Hf": 0.59}}, "Si_O_Si_bridges": 43, "oxygens_on_one_Si": 10, "O_O_bonds": 0}, "structure_from_the_learned_potentials": {"cell_angstrom": [10.5, 10.5, 30.0], "elements": "Si Si Si O O O O O Si O O O O O O O O O Si O Si O O O Si O O O O O Si O Si O O Si Si O Si Si Si O O O Si O O O Si O O Si O Si Si O O O O O O O O Si O O O Si Si O Si Si Hf O O Hf Hf O Hf O O O O O O Hf O Hf O Hf Hf O O Hf Hf O O O O Hf O O Hf O O O O Hf Hf Hf O Hf O O O O O Hf O O O O O Hf O Hf Hf O Hf O O O Hf O Hf O O O O O Hf O O O O O W O O O Ce O O Ce O O Ce O W O W O O Ce O O O O O W O O", "tags": "1010001100100101101101001010101101011000111101100110110100011001010110001221222122211212222212121222111211211122111121211121212211112222212111211111111111111111111111111111", "positions_angstrom": [[7.701, 8.413, 12.524], [5.356, 6.507, 5.918], [5.484, 1.681, 9.297], [4.18, 5.397, 5.757], [1.628, 4.806, 5.686], [1.114, 8.47, 7.852], [5.072, 2.768, 10.417], [5.58, 4.806, 12.202], [8.049, 5.33, 6.13], [6.78, 2.412, 8.583], [7.863, 1.332, 12.262], [6.089, 2.103, 6.066], [2.906, 4.525, 7.981], [3.114, 3.736, 11.734], [0.042, 10.028, 6.054], [1.69, 5.104, 14.282], [6.296, 9.164, 12.124], [6.75, 5.894, 5.325], [2.975, 5.581, 9.183], [5.423, 10.03, 16.948], [1.043, 8.726, 6.26], [5.473, 8.16, 9.817], [2.514, 9.02, 5.701], [9.442, 9.755, 8.386], [0.55, 0.91, 9.597], [4.476, 9.098, 7.604], [2.639, 7.27, 13.121], [7.927, 3.803, 6.638], [1.93, 9.713, 13.326], [8.487, 1.21, 6.835], [0.306, 5.111, 10.906], [0.849, 9.799, 9.942], [0.017, 8.71, 9.01], [7.828, 9.495, 16.433], [3.513, 2.834, 6.044], [1.855, 2.704, 11.642], [3.254, 8.791, 13.088], [0.571, 7.324, 5.6], [4.574, 1.642, 6.418], [4.758, 7.742, 8.438], [4.577, 4.122, 11.144], [9.602, 1.122, 10.32], [5.592, 0.275, 10.12], [8.767, 9.271, 11.574], [0.358, 5.767, 6.039], [1.735, 1.789, 10.29], [6.252, 2.311, 17.2], [5.62, 6.753, 7.501], [9.351, 6.058, 8.564], [1.613, 5.493, 10.024], [9.485, 5.059, 9.893], [4.083, 9.208, 6.024], [4.295, 5.264, 10.048], [5.27, 9.376, 10.886], [9.804, 0.37, 7.258], [9.682, 7.424, 9.405], [4.896, 7.964, 5.299], [0.142, 5.61, 7.659], [4.504, 1.344, 8.022], [3.823, 9.224, 11.601], [0.295, 2.321, 14.735], [0.369, 1.413, 7.962], [4.37, 0.25, 5.6], [6.57, 5.644, 13.222], [9.456, 5.36, 5.303], [0.326, 6.129, 12.158], [3.315, 7.041, 8.605], [1.235, 6.465, 13.518], [9.049, 0.4, 11.681], [8.207, 6.273, 7.45], [3.06, 4.377, 6.358], [7.349, 2.369, 7.047], [4.58, 10.487, 20.564], [9.817, 5.258, 24.645], [6.321, 8.065, 24.7], [8.075, 10.339, 20.473], [1.071, 9.216, 24.269], [9.819, 0.008, 24.646], [8.068, 3.966, 24.274], [0.872, 3.772, 18.989], [1.069, 7.746, 22.879], [1.068, 5.222, 22.687], [2.818, 5.259, 24.64], [6.2, 7.426, 17.52], [9.788, 1.225, 21.041], [2.819, 1.383, 23.17], [2.603, 3.131, 17.074], [8.071, 9.215, 24.274], [6.316, 2.816, 24.701], [6.318, 1.379, 23.176], [1.068, 3.966, 24.268], [8.067, 2.495, 22.887], [4.603, 3.731, 18.958], [2.82, 6.632, 23.17], [8.024, 5.16, 20.554], [4.577, 10.472, 22.688], [7.608, 1.757, 14.934], [2.82, 8.069, 24.696], [4.574, 5.223, 22.689], [4.569, 3.966, 24.271], [2.77, 0.901, 21.062], [6.514, 4.915, 16.772], [0.971, 10.468, 20.57], [8.07, 7.745, 22.884], [6.204, 9.657, 19.573], [9.803, 9.248, 20.763], [8.068, 5.219, 22.69], [6.132, 3.157, 15.499], [10.042, 7.81, 19.258], [2.757, 2.666, 18.997], [4.572, 7.747, 22.882], [9.817, 1.38, 23.173], [2.818, 6.429, 21.006], [8.121, 1.269, 19.096], [4.402, 1.287, 19.1], [6.352, 6.352, 21.013], [8.068, 10.47, 22.691], [9.501, 8.335, 15.581], [6.318, 5.256, 24.648], [10.43, 10.128, 15.267], [2.368, 0.92, 15.416], [0.984, 1.289, 19.074], [1.067, 10.472, 22.686], [9.787, 2.56, 19.426], [9.822, 8.068, 24.697], [6.218, 2.451, 19.162], [4.573, 9.216, 24.271], [1.067, 2.495, 22.879], [1.06, 5.05, 20.568], [10.287, 8.168, 17.337], [6.316, 1.108, 21.051], [9.85, 6.461, 21.008], [6.32, 6.63, 23.174], [4.57, 2.497, 22.881], [9.818, 6.631, 23.172], [6.32, 0.006, 24.649], [2.82, 0.009, 24.639], [8.529, 6.557, 16.086], [2.817, 2.818, 24.694], [8.292, 8.911, 18.926], [4.638, 5.058, 20.526], [7.965, 8.837, 14.051], [9.819, 2.818, 24.698], [1.405, 8.826, 19.489], [2.072, 1.891, 12.998], [10.191, 0.738, 12.801], [8.255, 5.174, 17.18], [7.501, 6.774, 12.402], [3.812, 8.753, 19.941], [2.792, 3.886, 20.674], [4.673, 6.385, 16.173], [4.431, 4.4, 15.378], [9.181, 3.95, 16.36], [6.08, 10.42, 14.765], [4.376, 9.072, 14.23], [7.352, 4.387, 13.965], [2.544, 3.234, 15.072], [0.274, 7.399, 14.399], [2.845, 7.468, 19.057], [6.398, 3.864, 20.691], [6.697, 9.084, 17.801], [5.767, 6.498, 14.354], [8.104, 3.824, 18.81], [8.967, 2.663, 13.69], [0.464, 3.62, 11.607], [4.224, 6.22, 18.866], [8.703, 6.18, 18.756], [4.991, 1.718, 14.65], [3.026, 7.741, 17.303], [1.077, 0.55, 14.277], [9.719, 3.914, 20.89], [1.233, 6.416, 19.022]]}, "structure_after_r2SCAN": {"cell_angstrom": [10.5, 10.5, 30.0], "elements": "Si Si Si O O O O O Si O O O O O O O O O Si O Si O O O Si O O O O O Si O Si O O Si Si O Si Si Si O O O Si O O O Si O O Si O Si Si O O O O O O O O Si O O O Si Si O Si Si Hf O O Hf Hf O Hf O O O O O O Hf O Hf O Hf Hf O O Hf Hf O O O O Hf O O Hf O O O O Hf Hf Hf O Hf O O O O O Hf O O O O O Hf O Hf Hf O Hf O O O Hf O Hf O O O O O Hf O O O O O W O O O Ce O O Ce O O Ce O W O W O O Ce O O O O O W O O", "tags": "1010001100100101101101001010101101011000111101100110110100011001010110001221222122211212222212121222111211211122111121211121212211112222212111211111111111111111111111111111", "positions_angstrom": [[7.497, 8.503, 12.478], [5.356, 6.507, 5.918], [5.471, 1.709, 9.293], [4.18, 5.397, 5.757], [1.628, 4.806, 5.686], [1.114, 8.47, 7.852], [5.054, 2.804, 10.406], [5.456, 4.832, 12.242], [8.049, 5.33, 6.13], [6.78, 2.412, 8.583], [7.71, 1.488, 11.99], [6.089, 2.103, 6.066], [2.906, 4.525, 7.981], [3.058, 3.709, 11.73], [0.042, 10.028, 6.054], [1.567, 5.23, 14.21], [6.07, 9.235, 12.15], [6.75, 5.894, 5.325], [2.945, 5.591, 9.175], [5.064, 9.848, 16.772], [1.043, 8.726, 6.26], [5.426, 8.181, 9.835], [2.514, 9.02, 5.701], [9.442, 9.755, 8.386], [0.539, 0.899, 9.577], [4.476, 9.098, 7.604], [2.435, 7.361, 12.915], [7.927, 3.803, 6.638], [1.641, 9.771, 13.173], [8.487, 1.21, 6.835], [0.252, 5.118, 10.857], [0.832, 9.793, 9.954], [0.017, 8.71, 9.01], [7.572, 9.576, 16.365], [3.513, 2.834, 6.044], [1.79, 2.703, 11.591], [2.988, 8.898, 12.91], [0.571, 7.324, 5.6], [4.574, 1.642, 6.418], [4.758, 7.742, 8.438], [4.514, 4.13, 11.147], [9.578, 1.132, 10.251], [5.547, 0.304, 10.106], [8.524, 9.339, 11.469], [0.358, 5.767, 6.039], [1.723, 1.789, 10.249], [6.016, 2.259, 17.0], [5.62, 6.753, 7.501], [9.351, 6.058, 8.564], [1.574, 5.515, 10.008], [9.431, 5.037, 9.859], [4.083, 9.208, 6.024], [4.245, 5.276, 10.064], [5.125, 9.427, 10.845], [9.804, 0.37, 7.258], [9.695, 7.417, 9.408], [4.896, 7.964, 5.299], [0.142, 5.61, 7.659], [4.504, 1.344, 8.022], [3.624, 9.326, 11.448], [0.092, 2.376, 14.595], [0.369, 1.413, 7.962], [4.37, 0.25, 5.6], [6.397, 5.744, 13.245], [9.456, 5.36, 5.303], [0.161, 6.139, 12.094], [3.315, 7.041, 8.605], [1.076, 6.555, 13.418], [8.878, 0.454, 11.558], [8.207, 6.273, 7.45], [3.06, 4.377, 6.358], [7.349, 2.369, 7.047], [4.31, 10.639, 20.352], [9.542, 5.44, 24.432], [6.046, 8.247, 24.487], [7.813, 10.489, 20.285], [0.796, 9.398, 24.056], [9.544, 0.19, 24.433], [7.793, 4.148, 24.061], [0.641, 3.89, 18.825], [0.794, 7.928, 22.666], [0.792, 5.404, 22.474], [2.543, 5.441, 24.428], [6.077, 7.365, 17.428], [9.528, 1.402, 20.825], [2.544, 1.565, 22.958], [2.369, 3.227, 16.941], [7.796, 9.397, 24.061], [6.041, 2.998, 24.488], [6.043, 1.561, 22.963], [0.793, 4.148, 24.056], [7.792, 2.677, 22.674], [4.367, 3.845, 18.766], [2.545, 6.814, 22.958], [7.737, 5.28, 20.37], [4.302, 10.654, 22.475], [7.37, 1.834, 14.693], [2.545, 8.251, 24.483], [4.299, 5.405, 22.476], [4.294, 4.148, 24.058], [2.501, 1.104, 20.812], [6.327, 4.909, 16.617], [0.697, 10.642, 20.359], [7.795, 7.927, 22.672], [5.937, 9.868, 19.343], [9.555, 9.43, 20.572], [7.793, 5.401, 22.478], [5.938, 3.203, 15.358], [9.791, 7.939, 19.135], [2.505, 2.766, 18.882], [4.296, 7.929, 22.67], [9.542, 1.562, 22.96], [2.564, 6.612, 20.77], [7.892, 1.364, 18.878], [4.14, 1.402, 18.877], [6.077, 6.503, 20.778], [7.793, 10.652, 22.478], [9.287, 8.394, 15.441], [6.043, 5.438, 24.435], [10.203, 10.202, 15.227], [2.154, 0.914, 15.356], [0.698, 1.41, 18.836], [0.792, 10.654, 22.474], [9.517, 2.702, 19.185], [9.547, 8.25, 24.484], [5.974, 2.567, 18.983], [4.298, 9.398, 24.058], [0.792, 2.677, 22.667], [0.779, 5.173, 20.372], [9.988, 8.266, 17.213], [6.042, 1.279, 20.825], [9.576, 6.611, 20.82], [6.045, 6.812, 22.962], [4.294, 2.679, 22.668], [9.543, 6.813, 22.96], [6.044, 0.188, 24.437], [2.545, 0.191, 24.426], [8.329, 6.577, 15.843], [2.542, 3.0, 24.482], [7.962, 8.896, 18.875], [4.396, 5.178, 20.336], [7.782, 8.95, 13.984], [9.544, 3.0, 24.485], [1.165, 8.952, 19.333], [1.91, 1.883, 12.944], [9.922, 0.756, 12.766], [8.074, 5.259, 17.018], [7.3, 6.861, 12.392], [3.602, 8.878, 19.703], [2.547, 4.045, 20.503], [4.431, 6.345, 16.217], [4.225, 4.436, 15.296], [9.088, 3.995, 16.384], [5.738, 10.47, 14.717], [4.085, 9.214, 14.06], [7.227, 4.505, 13.961], [2.329, 3.291, 14.948], [0.115, 7.498, 14.286], [2.565, 7.602, 18.905], [6.116, 3.987, 20.548], [6.449, 9.077, 17.678], [5.546, 6.572, 14.359], [7.754, 3.92, 18.66], [8.752, 2.735, 13.484], [0.417, 3.628, 11.538], [3.945, 6.314, 18.648], [8.524, 6.233, 18.563], [4.743, 1.8, 14.494], [2.764, 7.803, 17.127], [0.856, 0.595, 14.224], [9.445, 4.062, 20.66], [0.956, 6.54, 18.834]]}, "run_times": ["melt and quench of 2 cells with the learned potential PET-MAD, 64 runs (172 atoms): 3,196 to 5,453 s each on 4 vCPUs (AMD EPYC).", "r²SCAN relaxation, 128 runs (172 atoms): 432 to 8,788 s each on 16 vCPUs (AMD EPYC, Intel Xeon).", "HSE06 single point, 4 runs (172 atoms): 599 to 1,943 s each on 16 vCPUs (AMD EPYC, Intel Xeon)."]}